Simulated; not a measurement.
{"series": "The I2 stacking fault on (0 0 0 1) in hcp Ru(1−x)Pt(x)", "what_changes": "the composition", "about": "These values are gathered from the members' own records, and the series may have further members that aren't given here. A pair of members is compared in the methods that have both. The methods disagree on it if two put it in opposite orders, each by more than any stated margin, and it's otherwise too close to tell if one is within that margin. Signs are counted likewise. A percentage is null where the mean size is within the margin. Agreement between methods doesn't show that they're right.", "quantities": [{"quantity": "the fault's energy, in mJ/m²", "methods_and_checks": ["r²SCAN relaxed a member in the DFT code, with plane waves and PAW, and any other functional is a single point on that structure, scaled to its own volume but for HSE06 and TASK. The changes from the pure host missed their check against six measured alloys, of Cu, Ag, Ni and Ge. All fell, as measured, but five fell too far, and the median error was 91% (19 mJ/m²). In Cu that can take the energy below zero, where the measured ones stay positive. The one semiconductor was GeSi, whose measured change is within its own error. Real alloys needn't be random."], "members": [{"member": "x = 0", "r2SCAN": 663.0, "PBEsol": 651.0, "RPBE": 582.0}, {"member": "x = 0.083", "note": "Its 3 quasirandom cells span 5.9 mJ/m².", "r2SCAN": 509.0, "PBEsol": 511.0, "RPBE": 447.0}, {"member": "x = 0.167", "note": "Its 3 quasirandom cells span 19.4 mJ/m².", "r2SCAN": 337.0, "PBEsol": 346.0, "RPBE": 298.0}], "agreement": {"margin": 3.0, "all methods": {"on_each_member's_sign": {"agree": 3, "disagree": 0}, "on_each_pair's_order": {"agree": 3, "disagree": 0}}, "PBEsol against r2SCAN": {"on_each_member's_sign": {"agree": 3, "disagree": 0}, "on_each_pair's_order": {"agree": 3, "disagree": 0}, "mean_difference": -0.333, "mean_absolute_difference_as_percent_of_the_mean_size": 1.5, "mean_absolute_difference_in_changes_between_members_as_percent_of_their_mean_size": 6.4}, "RPBE against r2SCAN": {"on_each_member's_sign": {"agree": 3, "disagree": 0}, "on_each_pair's_order": {"agree": 3, "disagree": 0}, "mean_difference": -60.7, "mean_absolute_difference_as_percent_of_the_mean_size": 12.1, "mean_absolute_difference_in_changes_between_members_as_percent_of_their_mean_size": 12.9}}}]}